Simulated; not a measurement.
{"material": "amorphous Si₄₁Al₃₁Y₂₈ oxide", "family": "silicate, aluminate and oxynitride glasses", "design": {"Al": 31, "Mg": 0, "Sr": 0, "La": 0, "Y": 28, "Sc": 0, "Ta": 0, "Ti": 0, "nitrogen": 0}, "nominal_atomic_percent": {"Si": 15.16, "Al": 11.46, "Y": 10.35, "O": 63.03}, "method": "A learned potential (a NEP fitted to r²SCAN) cooled 16 melts of about 402 atoms from 3666 K at 7 K/ps in LAMMPS. Anions were kept from pairing in the melts, and any percentage of N in the name is of the anions. The densities and neighbours are the potential's, at 300 K, over the 16 that stayed amorphous. The mean coordination counts the anions around a cation, which lie within 2.4 Å of Al, 2.1 Å of Si and 3 Å of Y. The neighbours are counted in the same way. The rest are means over small cells, which the potential quenched faster. r²SCAN in the DFT code relaxed the atoms without spin, in a cell whose volume the potential had set, and HSE06 was run on the result. A gap lies between a cell's highest filled and lowest empty levels at Γ, so tail and defect states count. The formation energy is from the elements' crystals and O₂ and N₂ molecules, with no correction. The quench is many orders of magnitude faster than any real melt's, and the glass has no hydrogen or pores, so a deposited film may be denser or lighter. This composition may crystallise or unmix when it is really melted.", "check_against_measurements": {"summary": "This method's density was compared with 56 measurements on bulk silicate, aluminate and oxynitride glasses, of which 23 were new after the potential's last refit. It was 4% low on average and 11% low at worst, in the only glass with Ta, and a change between two glasses was off by 3.7% (root mean square). Only one glass had Ti, and every one with nitrogen also had Mg, Sr, Sc, Y or La. The number density is the same quantity over the known mean mass, so it has the same errors. No deposited film was compared, and nor was any gap, formation energy or coordination number.", "properties": {"density": {"bar": "met", "least_change_taken_as_resolved": "8%"}, "number density": {"bar": "met", "least_change_taken_as_resolved": "8%"}}}, "density_g_per_cm3": {"mean": 3.307, "standard_error": 0.012}, "atoms_per_nm3": {"mean": 74.741, "standard_error": 0.273}, "mean_coordination": {"mean": 4.809, "standard_error": 0.012}, "formation_energy_ev_per_atom": {"mean": -3.228, "standard_error": 0.01}, "r2scan_gap_ev": {"mean": 4.653, "standard_error": 0.064}, "hse06_gap_ev": {"mean": 5.728, "standard_error": 0.063}, "each_glass_density_g_per_cm3": [3.206, 3.265, 3.308, 3.29, 3.324, 3.351, 3.323, 3.312, 3.379, 3.3, 3.321, 3.353, 3.257, 3.312, 3.378, 3.233], "neighbours": {"Al": {"O": {"number": 4.228, "distance_angstrom": 1.796}}, "Si": {"O": {"number": 4.005, "distance_angstrom": 1.633}}, "Y": {"O": {"number": 6.627, "distance_angstrom": 2.38}}}, "small_cells": {"asked": 6, "relaxed": 6, "with_hse06": 6, "whose_relaxation_ended_early": 0, "with_crystalline_order": 0}, "run_times": ["a learned potential's quench at 7 K/ps in LAMMPS, 4 melts to a run, 4 runs (403 atoms): 3,562 to 3,605 s each on 4 vCPUs (AMD EPYC).", "a learned potential's quench of 6 small cells in LAMMPS (81 atoms): 175 s on 4 vCPUs (Intel Xeon).", "r²SCAN relaxation, 6 runs (79 to 81 atoms): 21 to 108 s each on 16 vCPUs (AMD EPYC, Intel Xeon).", "r²SCAN single point, 6 runs (79 to 81 atoms): 5 to 12 s each on 16 vCPUs (AMD EPYC).", "HSE06 single point, 6 runs (79 to 81 atoms): 11 to 25 s each on 16 vCPUs (AMD EPYC)."]}